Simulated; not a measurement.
{"formula": "Sc3Ni4Zn", "space_group": "R-3m", "property": "plasma frequency and Fermi velocity", "method": {"name": "r²SCAN", "program": "The DFT code and BoltzTraP2 26.3.1", "known_error": "In our tests on 28 metals, its plasma frequencies missed the measured ones by 13% in the median and were mostly too high, most of all in the magnets Fe and FeSn, at 1.7 and 2.6 times the measured."}, "notes": ["BoltzTraP2 interpolated the bands from 512 irreducible k-points. The sums over the Fermi surface are at 300 K, without spin–orbit coupling. The plasma frequency is Drude's, unscreened. All electrons are taken to have one mean free path λ, which isn't calculated. Correlations that make electrons heavier are left out."], "values": {"plasma_frequency_eV": 5.18, "rms_fermi_velocity_1e5_m_per_s": 4.75, "resistivity_times_mean_free_path_1e-16_ohm_m2": 9.13, "lowest_plasma_frequency_eV": 5.1, "highest_plasma_frequency_eV": 5.33, "resistivity_times_mean_free_path_along_best_axis_1e-16_ohm_m2": 8.81, "resistivity_times_mean_free_path_along_worst_axis_1e-16_ohm_m2": 9.3}, "structure": {"cell": {"a": 4.345, "c": 21.277}, "sites": [["Sc", "3a", 0, 0, 0], ["Sc", "6c", 0, 0, 0.2437], ["Ni", "6c", 0, 0, 0.1235], ["Ni", "6c", 0, 0, 0.3763], ["Zn", "3b", 0, 0, 0.5]], "relaxed_in": "r²SCAN", "starting_structure": "a calculated one from the Alexandria database"}, "ground_state": {"method": "r²SCAN", "program": "dft", "energy_above_hull_meV_per_atom": 82, "magnetic_order": "none"}, "notes_on_the_results": {"notes": ["The plasma frequency is 5.10 eV in the ab plane and 5.33 along c, with a root mean square of 5.18. On their own k-mesh, these sums have 0.66 states per eV and atom at the Fermi level.", "The resistivity times λ is 9.30 × 10⁻¹⁶ Ω m² in the ab plane and 8.81 along c, with a harmonic mean of 9.13."]}, "run_times": {"this_property": ["r²SCAN single point with band energies (8 atoms, 500 k-points, bands at 88 k-points): 20 s on 4 vCPUs (Intel Xeon).", "r²SCAN single point with band energies, 4 runs (8 atoms, 500 k-points): from 7 s (bands at 320 k-points) to 23 s (bands at 213 k-points) on 16 vCPUs, summing to 47 s.", "BoltzTraP2, band interpolation and Boltzmann transport, 3 runs (8 atoms, 5 bands): from 6 s (88 irreducible k-points) to 8 s (213 irreducible k-points) on 4 vCPUs (Intel Xeon), summing to 21 s.", "Together these used 15 vCPU-minutes."]}}